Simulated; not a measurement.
{"formula": "Ba2CoWO6", "space_group": "Fm-3m", "property": "the electronic and static permittivities, Born charges and optical vibrations at Γ", "method": {"name": "the dielectric response, starting from the crystal as relaxed in r²SCAN", "program": "our DFT code", "run_in": "r²SCAN, with PBEsol+U's ε∞", "by_quantity": ["birefringence: PBEsol+U, on the structure from r²SCAN, of the electrons alone, at long wavelengths; in size", "electronic permittivity: PBEsol+U, on the structure from r²SCAN", "refractive index: PBEsol+U, on the structure from r²SCAN, of the electrons alone, at long wavelengths"], "in_general": "Perturbation theory gives the electronic permittivity and, except in most magnets, the Born charges. Where it can't take the ground state's functional, another stands in. Harmonic vibrations give the ions' part. Against measurements, r²SCAN's electronic permittivity was typically 5% off (HSE06's 2%), at worst 31% high or 66% low, and the top frequency 3%. Across 120 crystals, r²SCAN's static permittivity was typically 4% off below 20, and 21% above. Our DFT code gives the electrons' response and force constants. A repeat uses VASP. Our own scripts take slopes where runs give only forces or Berry phases, impose symmetry and sum rules, find the modes, and apply Gonze and Lee's formulas."}, "caution": "Some of these results are doubtful; see the notes after them.", "structure": {"cell": {"a": 8.104}, "sites": [["Ba", "8c", 0.25, 0.25, 0.25], ["Co", "4a", 0, 0, 0], ["W", "4b", 0.5, 0.5, 0.5], ["O", "24e", 0.2618, 0, 0]], "relaxed_in": "r²SCAN", "starting_structure": "a measured one from the Crystallography Open Database"}, "values": {"electronic_permittivity": "5.22 (in PBEsol+U, on the structure from r²SCAN)", "static_permittivity": 23.5, "refractive_index": "2.286 (in PBEsol+U, on the structure from r²SCAN)", "birefringence": "0 (in PBEsol+U, on the structure from r²SCAN)", "lowest_optical_vibration_at_Γ_in_cm⁻¹": "122 (in r²SCAN)", "highest_vibration_at_Γ_without_the_longitudinal_shift_in_cm⁻¹": "794 (in r²SCAN)", "highest_vibration_at_Γ_with_the_longitudinal_shift_in_cm⁻¹": 794}, "notes_on_the_results": {"notes": ["Our DFT code calculated the vibrations at Γ and the Born charges in r²SCAN, from the forces and the Berry phases with atoms moved, for the relaxed crystal, in its magnetic order and averaged over that order's domains. Perturbation theory here doesn't take that functional with spin, so the electronic permittivity is PBEsol+U's, on the same structure. HSE06 gave no electronic permittivity. The electrons did not reach self-consistency. So PBEsol stood in, with a U of 3.32 eV on Co and 6.2 eV on W. In our tests PBEsol+U's value was 8 to 34% above HSE06's in seven magnets, so it doesn't compare well with another crystal's in HSE06.", "Electronic permittivity ε∞, with the ions held: 5.22. Well below the gap and above the vibrations, the mean gives a refractive index of 2.286.", "Born charges in e, as means over directions: Ba +2.83, Co +2.72, W +7.63, O −2.67 (principal values −4.32, −1.85 and −1.85).", "Static permittivity, with the ions free and the cell held: 23.5. Of the 18.3 that the ions add to the mean, 6.56 comes from the vibration at 305 cm⁻¹ (kinetic energy 60% O and 38% W), 6.31 from that at 198 cm⁻¹ (80% Co and 15% O) and 4.00 from that at 135 cm⁻¹ (55% Ba, 24% W and 12% O). The polar vibrations' mean frequency, weighted by what each adds and taken over inverse squares, is 200 cm⁻¹.", "Optical vibrations at Γ, without the longitudinal shift, in cm⁻¹: 122 (×3), 135* (×3), 143 (×3), 198* (×3), 273 (×3), 305* (×3), 431 (×3), 539 (×2), 563* (×3), 794. Those marked * are infrared-active. The lowest one's kinetic energy is 100% Ba, and the highest one's 100% O. With the field that a long polar wave brings, the polar vibrations reach 688 cm⁻¹ at most, so the highest frequency is still the 794 of one that isn't polar.", "For comparison, the crystal was relaxed again and calculated wholly in PBEsol, with a U of 3.32 eV on Co and 6.2 eV on W. Its volume there is 1.2% smaller. That gives a mean electronic permittivity of 5.25 and a static one of 24.4, with the lowest vibration at 112 cm⁻¹."], "on_the_method": {"caveats": ["Our DFT code calculated the vibrations at Γ and the Born charges in r²SCAN, from the forces and the Berry phases with atoms moved, for the relaxed crystal, in its magnetic order and averaged over that order's domains. Perturbation theory here doesn't take that functional with spin, so the electronic permittivity is PBEsol+U's, on the same structure. HSE06 gave no electronic permittivity. The electrons did not reach self-consistency. So PBEsol stood in, with a U of 3.32 eV on Co and 6.2 eV on W. In our tests PBEsol+U's value was 8 to 34% above HSE06's in seven magnets, so it doesn't compare well with another crystal's in HSE06."]}}, "run_times": {"this_calculation": ["Our DFT code, r²SCAN finite-difference Γ-point phonons with their ground state (10 atoms, 6×6×6 k-mesh, spin-polarised): 94 s on 16 vCPUs (AMD EPYC).", "Our DFT code, r²SCAN single point with Berry-phase polarisation (10 atoms, 7×7×7 k-mesh, spin-polarised): 62 s on 4 vCPUs (Intel Xeon).", "Our DFT code, r²SCAN single point with Berry-phase polarisation, 8 runs (10 atoms, 7×7×7 k-mesh, spin-polarised): 27 s to 1.7 min each on 16 vCPUs, summing to 7.2 min.", "Our DFT code, HSE06 single point, with its SCF unconverged, 2 runs (10 atoms, 4×4×4 k-mesh, spin-polarised): 15 to 56 s each on 16 vCPUs.", "Our DFT code, PBEsol+U single point, 7 runs (10 atoms, spin-polarised): from 4 s (50 k-points, light settings) to 22 s (7×7×7 k-mesh) on 4 vCPUs, summing to 58 s.", "Our DFT code, PBEsol+U search for the lowest filling of the orbitals, 3 runs (10 atoms, spin-polarised, light settings): from 3 s to 10 s (both of those: 16 k-points) on 4 vCPUs, summing to 17 s.", "Our DFT code, PBEsol+U single point with band energies, 5 runs (10 atoms, 7×7×7 k-mesh, spin-polarised): from 15 s (bands at 63 k-points) to 24 s (bands at 38 k-points) on 4 vCPUs, summing to 1.7 min.", "Our DFT code, PBEsol+U DFPT permittivity and Born charges with their ground state (10 atoms, 5×5×5 k-mesh, 6×6×6 k-mesh for the field's response in a reduced basis, spin-polarised): 83 s on 16 vCPUs (Intel Xeon).", "Our DFT code, PBEsol+U relaxation (10 atoms, 4×4×4 k-mesh, spin-polarised, 8 steps): 41 s on 4 vCPUs (AMD EPYC).", "Our DFT code, PBEsol+U relaxation (10 atoms, 7×7×7 k-mesh, spin-polarised, 2 steps): 7 s on 16 vCPUs (AMD EPYC).", "Our DFT code, PBEsol+U DFPT Γ-point phonons, permittivity and Born charges with their ground state (10 atoms, 5×5×5 k-mesh, 6×6×6 k-mesh for the field's response in a reduced basis, spin-polarised): 1.8 min on 16 vCPUs (AMD EPYC).", "Together these used 3.9 vCPU-hours."]}}